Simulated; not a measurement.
{"material": "amorphous SiO₂/largely crystalline HfO₂ with an oxide layer of 75% Gd and 25% Li", "family": "dipole layers between amorphous silica and largely crystalline hafnia", "design": {"dopant": "Gd", "codopant": "Li", "share": 25}, "added_cations_1e14_per_cm2": {"Gd": 5.44, "Li": 1.81}, "method": "Learned potentials made this structure. NEP89 quenched the two films, and PET-MAD relaxed them, and then, with every mass set to 25 u, melted the middle of the stack at 5000 K, held it at 3200 K for 4.5 ps, cooled it to 1400 K in 9 ps and then to 100 K, and relaxed it. r²SCAN in VASP at 420 eV (PAW, Γ point, dipole correction) then relaxed it for up to 12 steps, towards 0.12 eV/Å. Atoms tagged 0 stayed where the potentials put them, and those tagged 2 moved as one body. A threshold shift is the vacuum step of a blank, which is the same stack with a layer of HfO₂, less this stack's. The learned potential is poor for open 4f shells, so it melted Y in place of Gd, and only the DFT relaxation tells the two apart. There Gd is trivalent, with its 4f electrons held in the core, so their levels are left out of the gap. Our DFT code has no PAW file of Eu, Gd or Yb with 4f in the core, so VASP calculated these cells. The undoped ones are our DFT code's.", "check_against_measurements": "This method missed its check: for six elements, differences between mean shifts were 0.32 V off, where 0.25 was allowed and predicting no change gives 0.44. That supports a large change's direction, and not its size. The other quantities are unchecked. Measured with Gd alone, in other stacks: about −0.35 V from a cap of unknown dose, though +0.11 V without the gate's silicon overlayer (Caraveo-Frescas et al., Applied Physics Letters, 2012). No measured shift was compared for Li.", "limits": "There is no silicon channel, gate metal or fixed charge, and the layer was put at the interface by hand. The potentials have no explicit long-range electrostatics. PET-MAD's energies favour large dipoles more than r²SCAN's do, so it probably exaggerates differences between layers. The slab's free faces can set its gap. The melt's height is fixed by an assumed volume for each oxide, which the added thickness mostly repeats.", "note": "This is one small glass. Its step scatters from glass to glass by 0.6 to 1.2 V, depending on the layer, so only the mean of many is a prediction. A state's shares are of its weight inside VASP's PAW spheres, and another division would give other shares.", "zero_of_the_shifts": "The blank only adds HfO₂ to HfO₂, which should shift nothing, yet its vacuum step lies 0.26 ± 0.05 V from that of the stack with no layer, for an unknown cause. So the zero of these shifts is unsure by about that much, and those from the blank were mostly more negative than the measured ones.", "threshold_shift_of_all_cells_V": {"mean": -0.629, "standard_error": 0.085, "cells": 126, "mean_from_the_stack_with_no_layer": -0.366}, "r2SCAN": {"vacuum_step_hafnia_less_silica_eV": -1.782, "slab_gap_eV": 4.012, "highest_filled_state_shares": {"O": 0.98, "Si": 0.01, "Hf": 0.0, "Gd": 0.01, "Li": 0.01}, "lowest_empty_state_shares": {"O": 0.16, "Si": 0.0, "Hf": 0.83, "Gd": 0.01, "Li": 0.0}, "threshold_shift_V": 0.164, "largest_force_left_eV_per_angstrom": 0.088, "dopants": {"Gd": {"effective_coordination_number": 4.55, "oxygen_bond_angstrom": 2.239, "share_of_its_oxygens_on_Si": 0.58, "share_of_its_oxygens_on_Hf": 0.62}, "Li": {"effective_coordination_number": 3.33, "oxygen_bond_angstrom": 2.013, "share_of_its_oxygens_on_Si": 0.43, "share_of_its_oxygens_on_Hf": 0.71}}, "Si_O_Si_bridges": 38, "oxygens_on_one_Si": 20, "O_O_bonds": 0}, "structure_from_the_learned_potentials": {"cell_angstrom": [10.5, 10.5, 29.0], "elements": "O O O O Si O Si O O O O O Si O O Si Si Si O Si Si O O O Si O Si O O Si O O O Si O O O O O Si Si O O Si O O O O O Si Si O O O O O O Si Si O Si O O O Si Si O O Si O O Si O O Hf Hf O O O O O O O O O Hf Hf O Hf O Hf Hf Hf Hf O O Hf O Hf O O O O O O O O Hf Hf O Hf Hf Hf O O O Hf O O O O O O Hf O Hf O O O O O O Hf Hf O O O Hf O O O O Hf Hf O Gd Gd O O Li Gd Li O O Gd Gd O O O O Gd O", "tags": "101100001101111010111001000011101101111100010001011101000000111001010010112112121122211212111222212212111212222211222221211211111212212111122212111111111111111111", "positions_angstrom": [[5.423, 6.174, 10.265], [8.443, 6.073, 7.904], [3.905, 8.214, 10.403], [4.929, 10.423, 11.818], [9.724, 2.888, 8.386], [2.887, 0.908, 8.09], [4.263, 3.494, 7.058], [10.034, 6.24, 5.894], [0.954, 9.121, 10.101], [2.186, 3.977, 12.722], [4.219, 4.968, 6.391], [9.112, 6.571, 10.35], [3.426, 1.827, 9.338], [2.759, 5.773, 10.638], [0.386, 5.542, 11.921], [7.697, 0.242, 5.915], [10.282, 4.218, 16.491], [8.454, 5.959, 6.271], [6.894, 1.752, 11.126], [10.0, 7.217, 19.423], [2.03, 5.438, 12.079], [3.634, 6.554, 8.253], [2.22, 6.694, 6.088], [0.107, 0.237, 12.059], [1.938, 1.7, 7.004], [7.77, 4.581, 5.681], [6.352, 8.117, 6.175], [4.83, 7.526, 6.031], [7.803, 4.262, 10.206], [5.898, 0.567, 10.612], [8.596, 1.083, 16.318], [3.028, 2.708, 6.302], [8.916, 8.874, 9.103], [8.783, 5.351, 9.349], [8.655, 2.882, 7.198], [9.161, 2.058, 9.69], [2.55, 6.602, 13.078], [10.242, 5.63, 20.024], [2.436, 1.929, 10.571], [8.189, 2.75, 10.841], [7.491, 9.409, 8.558], [9.236, 10.458, 5.472], [0.541, 7.594, 7.989], [0.835, 9.394, 11.708], [6.641, 9.567, 5.443], [3.904, 3.24, 8.65], [10.012, 4.357, 9.02], [6.726, 9.824, 9.958], [6.643, 8.289, 7.758], [3.936, 6.607, 9.858], [5.931, 4.862, 14.696], [2.43, 9.502, 12.234], [7.672, 0.173, 7.549], [8.525, 7.242, 18.843], [0.144, 10.117, 7.756], [0.609, 8.67, 5.588], [5.844, 3.1, 6.887], [0.024, 8.908, 8.837], [0.727, 7.261, 6.389], [7.322, 1.73, 5.363], [9.749, 6.698, 11.89], [5.425, 5.773, 13.408], [0.028, 8.085, 12.245], [1.306, 0.767, 5.831], [0.179, 10.134, 6.126], [3.909, 9.061, 11.758], [0.671, 2.4, 7.804], [8.426, 6.598, 12.772], [3.73, 6.478, 6.655], [7.495, 7.1, 5.629], [4.875, 1.125, 9.563], [7.357, 3.101, 6.27], [10.292, 1.728, 19.984], [10.01, 3.435, 17.975], [7.498, 7.118, 23.209], [0.905, 3.56, 19.529], [2.46, 8.895, 20.134], [8.645, 1.868, 23.637], [0.864, 7.303, 18.448], [8.972, 3.619, 21.824], [7.422, 2.194, 19.177], [10.232, 8.778, 20.046], [3.395, 5.364, 23.634], [0.998, 3.615, 21.631], [0.959, 8.867, 23.589], [1.348, 10.436, 19.475], [1.399, 0.742, 15.875], [8.647, 8.866, 23.637], [5.991, 3.844, 19.302], [6.246, 3.62, 21.624], [4.526, 8.791, 17.81], [3.911, 1.555, 17.98], [2.455, 6.989, 19.859], [7.498, 3.618, 23.21], [3.401, 8.872, 23.633], [6.205, 8.869, 23.578], [4.837, 8.87, 22.104], [1.026, 1.791, 14.288], [10.089, 8.868, 22.115], [3.4, 1.868, 23.633], [1.372, 9.467, 15.276], [3.717, 3.618, 21.816], [6.675, 0.03, 14.826], [3.666, 7.07, 18.276], [5.545, 0.246, 17.637], [3.721, 7.119, 21.824], [4.604, 3.441, 17.842], [4.837, 1.87, 22.103], [7.501, 0.117, 23.21], [0.956, 1.87, 23.592], [10.088, 1.869, 22.116], [2.25, 3.617, 23.214], [6.43, 0.285, 19.56], [2.251, 4.949, 19.255], [8.97, 7.121, 21.818], [6.2, 5.369, 23.581], [2.25, 7.118, 23.214], [6.247, 7.117, 21.622], [1.0, 7.121, 21.63], [8.068, 10.238, 18.523], [3.72, 0.121, 21.817], [4.961, 5.347, 20.074], [8.831, 8.329, 16.156], [2.255, 0.118, 23.215], [9.807, 5.777, 16.642], [3.829, 6.925, 14.506], [2.196, 2.0, 19.082], [5.328, 9.047, 19.754], [4.958, 1.74, 19.872], [0.953, 5.372, 23.582], [4.274, 8.654, 15.691], [8.643, 5.371, 23.633], [4.834, 5.368, 22.106], [7.833, 6.53, 17.031], [6.204, 1.871, 23.577], [0.341, 0.384, 17.712], [7.023, 5.121, 18.255], [7.549, 9.777, 16.511], [1.401, 3.997, 16.382], [8.973, 0.118, 21.824], [0.999, 0.117, 21.634], [6.248, 0.117, 21.624], [9.092, 1.52, 18.234], [10.084, 5.371, 22.109], [8.987, 2.78, 12.248], [0.526, 7.728, 16.224], [0.853, 2.244, 12.068], [7.084, 5.708, 15.418], [4.695, 8.336, 13.018], [1.877, 3.498, 14.53], [8.139, 2.207, 14.368], [6.579, 6.926, 19.761], [3.384, 1.27, 15.956], [4.527, 5.198, 15.524], [3.155, 5.103, 17.21], [6.469, 6.883, 11.956], [2.336, 6.63, 15.804], [6.417, 8.124, 17.243], [2.937, 10.194, 18.067], [9.438, 3.525, 15.347], [4.629, 10.383, 14.493], [6.324, 3.338, 14.424]]}, "structure_after_r2SCAN": {"cell_angstrom": [10.5, 10.5, 29.0], "elements": "O O O O Si O Si O O O O O Si O O Si Si Si O Si Si O O O Si O Si O O Si O O O Si O O O O O Si Si O O Si O O O O O Si Si O O O O O O Si Si O Si O O O Si Si O O Si O O Si O O Hf Hf O O O O O O O O O Hf Hf O Hf O Hf Hf Hf Hf O O Hf O Hf O O O O O O O O Hf Hf O Hf Hf Hf O O O Hf O O O O O O Hf O Hf O O O O O O Hf Hf O O O Hf O O O O Hf Hf O Gd Gd O O Li Gd Li O O Gd Gd O O O O Gd O", "tags": "101100001101111010111001000011101101111100010001011101000000111001010010112112121122211212111222212212111212222211222221211211111212212111122212111111111111111111", "positions_angstrom": [[5.586, 6.226, 10.131], [8.443, 6.073, 7.904], [3.997, 8.235, 10.316], [4.966, 10.467, 11.771], [9.724, 2.888, 8.386], [2.887, 0.908, 8.09], [4.263, 3.494, 7.058], [10.034, 6.24, 5.894], [0.925, 9.147, 10.112], [2.428, 3.991, 12.678], [4.219, 4.968, 6.391], [9.15, 6.546, 10.375], [3.508, 1.798, 9.311], [2.951, 5.754, 10.615], [0.58, 5.535, 11.846], [7.697, 0.242, 5.915], [10.732, 4.095, 16.285], [8.454, 5.959, 6.271], [6.964, 1.746, 11.136], [10.536, 7.085, 19.179], [2.225, 5.447, 12.045], [3.634, 6.554, 8.253], [2.22, 6.694, 6.088], [0.183, 0.22, 12.159], [1.938, 1.7, 7.004], [7.77, 4.581, 5.681], [6.352, 8.117, 6.175], [4.83, 7.526, 6.031], [7.819, 4.252, 10.194], [5.956, 0.591, 10.586], [9.086, 0.954, 16.147], [3.028, 2.708, 6.302], [8.912, 8.848, 9.094], [8.788, 5.35, 9.341], [8.655, 2.882, 7.198], [9.147, 2.019, 9.637], [2.76, 6.618, 13.03], [10.754, 5.491, 19.776], [2.584, 1.84, 10.592], [8.247, 2.748, 10.812], [7.491, 9.409, 8.558], [9.236, 10.458, 5.472], [0.541, 7.594, 7.989], [0.9, 9.385, 11.728], [6.641, 9.567, 5.443], [3.904, 3.24, 8.65], [10.012, 4.357, 9.02], [6.764, 9.801, 9.985], [6.643, 8.289, 7.758], [4.068, 6.623, 9.808], [6.315, 4.819, 14.433], [2.509, 9.456, 12.156], [7.672, 0.173, 7.549], [9.076, 7.147, 18.575], [0.144, 10.117, 7.756], [0.609, 8.67, 5.588], [5.844, 3.1, 6.887], [0.024, 8.908, 8.837], [0.727, 7.261, 6.389], [7.322, 1.73, 5.363], [9.9, 6.638, 11.894], [5.817, 5.836, 13.213], [0.138, 8.047, 12.261], [1.306, 0.767, 5.831], [0.179, 10.134, 6.126], [3.988, 9.059, 11.682], [0.671, 2.4, 7.804], [8.599, 6.5, 12.792], [3.73, 6.478, 6.655], [7.495, 7.1, 5.629], [4.986, 1.131, 9.475], [7.357, 3.101, 6.27], [10.848, 1.61, 19.747], [10.456, 3.295, 17.76], [8.078, 6.994, 22.951], [1.406, 3.466, 19.274], [3.011, 8.79, 19.897], [9.226, 1.745, 23.378], [1.414, 7.159, 18.231], [9.552, 3.496, 21.566], [7.951, 2.054, 18.961], [10.792, 8.652, 19.803], [3.976, 5.241, 23.376], [1.578, 3.492, 21.373], [1.539, 8.744, 23.331], [1.896, 10.319, 19.243], [1.929, 0.66, 15.755], [9.227, 8.743, 23.379], [6.573, 3.726, 19.063], [6.826, 3.497, 21.366], [5.046, 8.673, 17.608], [4.456, 1.467, 17.792], [3.0, 6.888, 19.643], [8.078, 3.495, 22.952], [3.982, 8.748, 23.375], [6.785, 8.746, 23.32], [5.418, 8.747, 21.845], [1.543, 1.705, 14.196], [10.669, 8.745, 21.856], [3.981, 1.745, 23.375], [1.996, 9.414, 15.094], [4.297, 3.495, 21.558], [7.117, -0.046, 14.661], [4.223, 6.954, 18.089], [6.062, 0.12, 17.422], [4.302, 6.995, 21.566], [5.209, 3.306, 17.609], [5.417, 1.747, 21.845], [8.081, -0.007, 22.952], [1.537, 1.746, 23.333], [10.669, 1.746, 21.858], [2.831, 3.493, 22.956], [6.952, 0.16, 19.323], [2.771, 4.844, 19.13], [9.55, 6.998, 21.56], [6.781, 5.246, 23.323], [2.831, 6.995, 22.956], [6.828, 6.993, 21.364], [1.58, 6.998, 21.372], [8.579, 10.101, 18.312], [4.301, -0.002, 21.559], [5.525, 5.205, 19.827], [9.28, 8.226, 15.89], [2.836, -0.006, 22.957], [10.271, 5.663, 16.415], [4.198, 6.856, 14.339], [2.714, 1.929, 18.792], [5.846, 8.942, 19.547], [5.493, 1.617, 19.654], [1.533, 5.249, 23.324], [4.772, 8.523, 15.533], [9.223, 5.248, 23.375], [5.415, 5.244, 21.847], [8.33, 6.434, 16.782], [6.785, 1.748, 23.319], [0.836, 0.197, 17.514], [7.592, 5.029, 18.06], [8.027, 9.67, 16.308], [1.862, 3.884, 16.256], [9.554, -0.005, 21.566], [1.58, -0.006, 21.376], [6.829, -0.006, 21.366], [9.608, 1.366, 18.039], [10.665, 5.248, 21.851], [9.162, 2.791, 12.14], [1.014, 7.677, 16.016], [1.046, 2.254, 12.079], [7.445, 5.58, 15.275], [4.881, 8.332, 12.866], [2.432, 3.392, 14.44], [8.46, 2.089, 14.215], [7.154, 6.761, 19.483], [3.885, 1.244, 15.794], [4.885, 5.067, 15.23], [3.679, 4.972, 17.054], [6.771, 7.028, 11.718], [2.812, 6.54, 15.708], [6.926, 8.018, 17.062], [3.465, 10.108, 17.849], [9.892, 3.397, 15.135], [5.027, 10.327, 14.339], [6.667, 3.291, 14.121]]}, "run_times": ["melt and quench of 2 cells with the learned potential PET-MAD, 64 runs (162 atoms): 2,185 to 7,418 s each on 4 vCPUs (AMD EPYC, Intel Xeon).", "r²SCAN relaxation in VASP, 126 runs (162 atoms): 1,263 to 5,955 s each on 16 vCPUs (AMD EPYC, Intel Xeon).", "HSE06 single point in VASP, 4 runs (162 atoms): 1,555 to 2,656 s each on 16 vCPUs (AMD EPYC)."]}